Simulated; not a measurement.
{"formula": "Ba5OS4", "space_group": "I4", "property": "spontaneous polarisation and its reversal", "method": {"name": "r²SCAN+rVV10, by the Berry phase along a path from a relaxed non-polar structure, at 0 K", "program": "The DFT code, with our own scripts for that structure, the path, the branch and the barrier", "known_error": "In our tests on 22 ferroelectric phases, the polarisation at 0 K was typically 28% from the one measured at finite temperature and usually too high, by half or more in all five with barriers under 5 meV per atom. At worst it was 6.6 times the measured one in SrBi₂Ta₂O₉ and 3.5 times in Sn₂P₂S₆, or 1.9 and 2.3 times other published values, which we took up only after seeing those misses. No measurement tests the barrier or the field."}, "notes": ["The polarisation is the change from the reference, a non-polar structure halfway to the reversed crystal, on the one branch that the Berry phase follows over 5 points of a path from there to the crystal, which are interpolated and not relaxed. It is the charge that this route carries, and one that moves other atoms, or turns whole molecules, can give another size or the opposite sign.", "The reference was relaxed with its symmetry held, and is given with its own axes, origin and order of sites.", "The shifts of the crystal's sites run from the reference to the crystal, and are measured from the mean of the O atoms.", "The reference is the top of the path. Another route could be easier.", "The ideal field comes from the path's steepest slope of the energy against the polarisation, with the whole crystal turning over at once. Real crystals switch at far lower fields, by moving the walls between domains, if they don't break down first.", "References were sought only in the crystal's primitive cell. An antipolar order that needs a larger cell wasn't tried, and could lie far lower, even below the crystal.", "The remaining notes are on the crystal's structure and ground state.", "The gap in r²SCAN+rVV10 is typically 20 to 30% too narrow, by our tests."], "caution": "Some of these results are doubtful; see the notes after them.", "values": {"spontaneous_polarisation_μC_per_cm2": 9.0, "switching_barrier_upper_bound_meV_per_atom": 9.3, "polar_well_depth_upper_bound_meV_per_atom": 9.3, "ideal_switching_field_upper_bound_MV_per_cm": 8.4, "its_components_along_the_axes_μC_per_cm2": {"c": 9.0}, "quanta_between_branches_μC_per_cm2": {"c": 33.4}, "shifts_along_the_polarisation_Å": {"Ba1": 0.63, "Ba2": 0.34, "O": 0.0, "S": 0.31}, "reference_band_gap_eV": 2.44, "reference_energy_above_the_crystal_meV_per_atom": 9.3, "reference_structure": {"space_group": "I4/m", "cell": {"a": 9.806, "c": 6.284}, "sites": [["Ba", "2a", 0, 0, 0], ["Ba", "8h", 0.2233, 0.4113, 0], ["O", "2b", 0, 0, 0.5], ["S", "8h", 0.0942, 0.7007, 0]]}}, "structure": {"cell": {"a": 9.801, "c": 6.342}, "sites": [["Ba", "2a", 0, 0, 0], ["Ba", "8c", 0.0901, 0.2789, 0.4544], ["O", "2a", 0, 0, 0.4013], ["S", "8c", 0.0945, 0.3002, 0.9507]], "relaxed_in": "r²SCAN+rVV10", "starting_structure": "a calculated one from the Alexandria database"}, "ground_state": {"method": "r²SCAN+rVV10", "program": "dft", "energy_above_hull_meV_per_atom": 62, "magnetic_order": "none"}, "notes_on_the_results": {"notes": ["The path has a gap at every point that was calculated.", "The search went on to far references, which take a large shear, or a shift of over 1.2 Å for some atom or 0.56 Å as a root mean square. Their paths' values are printed only for comparison, since a real crystal may well not switch by so long a route.", "A far one, in space group I4/mmm, lies 187 meV per atom above the crystal. Its unrelaxed path's barrier is 187 meV per atom, and it carries 9.0 μC/cm².", "A far one, in space group P-1, lies 335 meV per atom above the crystal. Its unrelaxed path's barrier is 335 meV per atom, and it carries 24.3 μC/cm²."]}, "run_times": {"this_property": ["r²SCAN+rVV10 relaxation, 2 runs (10 atoms, 32 k-points): 12 s (4 steps) and 17 s (6 steps) on 4 vCPUs (AMD EPYC).", "r²SCAN+rVV10 relaxation, 2 runs (10 atoms, 36 k-points): 9 s (2 steps) and 12 s (10 steps) on 16 vCPUs (AMD EPYC).", "r²SCAN+rVV10 single point, 2 runs (10 atoms, 160 k-points): 15 to 16 s each on 4 vCPUs (AMD EPYC).", "r²SCAN+rVV10 single point (10 atoms, 120 k-points): 10 s on 16 vCPUs (AMD EPYC).", "r²SCAN+rVV10 single point with band energies, 6 runs (10 atoms): from 11 s (32 k-points, bands at 15 k-points) to 18 s (32 k-points, bands at 45 k-points) on 4 vCPUs (AMD EPYC), summing to 83 s.", "r²SCAN+rVV10 single point with band energies (10 atoms, 36 k-points, bands at 124 k-points): 12 s on 16 vCPUs (AMD EPYC).", "r²SCAN+rVV10 single point with Berry-phase polarisation, 7 runs (10 atoms, 6×6×6 k-mesh): 13 to 26 s each on 4 vCPUs (AMD EPYC), summing to 2.5 min.", "r²SCAN+rVV10 single point with Berry-phase polarisation, 16 runs (10 atoms, 6×6×6 k-mesh): 9 to 24 s each on 16 vCPUs (AMD EPYC), summing to 4.3 min.", "The learned potential PET-OMat, screening of polarisation-switching paths (10 atoms, 2 paths): 17 s on 4 vCPUs (AMD EPYC).", "Together these used 1.7 vCPU-hours."]}}